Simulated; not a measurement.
{"formula": "TiRuIrIn", "space_group": "F-43m", "property": "Seebeck coefficient against doping and temperature", "of": {"carriers": "holes"}, "method": {"name": "Boltzmann equation at a constant relaxation time, on HSE06's bands with spin–orbit coupling", "program": "The DFT code and BoltzTraP2 26.3.1", "known_error": "In our tests on five undoped semimetals at 300 K, it had the wrong sign in two, and missed the measured coefficients by 8 to 79 μV/K, while it gave another, Fe₂VAl, a false gap of about 1 eV. In later tests with the DFT code on ScAs and WSi₂, whose bands overlap by over 1 eV, it had the right signs, and missed their small coefficients by up to 7 μV/K. Our only test on a doped crystal whose bands overlap by over 0.1 eV in r²SCAN was Cu₃SbSe₄, which is really a semiconductor, and there it missed measured coefficients by up to 370 μV/K. Our tests had bands that were fitted to HSE06's levels at fewer k-points."}, "notes": ["In an intermetallic compound of a transition metal, HSE06 can make the gap far too wide.", "The undoped values hang on the gap, and the coefficient above all on the assumption that electrons and holes have the same relaxation time.", "Each mass is that of one parabolic band with as many holes and the same conductivity or Seebeck coefficient. Those are of the holes alone, and count the undoped crystal's own among them.", "While one sign of carrier conducts, the coefficient depends on how the relaxation time changes with energy, and not on its length. The second set of values has scattering in proportion to the density of states, which in doped crystals missed measurements by more, nearly always falling short, and sometimes had the wrong sign.", "The highest power factor is sought among the dopings of 10¹⁷ to 10²¹ per cm³ that give the coefficient the carriers' own sign, and leave the Fermi level within 0.5 eV of the gap.", "Doping only moves the Fermi level in the static crystal's bands, which is crude at 10²¹ per cm³. Phonon drag and polarons are left out, and whether the crystal can be so doped or so heated isn't calculated."], "caution": "Some of these results are doubtful; see the notes after them.", "values": {"net_doping_per_cm3": [1e+18, 1e+19, 1e+20, 1e+21], "seebeck_coefficient_microvolt_per_K": {"300 K": [356, 230, 72, null], "600 K": [77, 153, 129, null], "900 K": [67, 86, 144, null]}, "seebeck_coefficient_with_scattering_by_density_of_states_microvolt_per_K": {"300 K": [388, 204, 44, null], "600 K": [245, 221, 89, null], "900 K": [179, 173, 116, null]}, "conductivity_over_relaxation_time_1e18_per_ohm_m_s": {"300 K": [0.11, 0.98, 10, null], "600 K": [1.6, 1.9, 10, null], "900 K": [5.6, 5.9, 11, null]}, "undoped_seebeck_coefficient_microvolt_per_K": {"300 K": 99, "600 K": 65, "900 K": 65}, "undoped_seebeck_coefficient_with_scattering_by_density_of_states_microvolt_per_K": {"300 K": 458, "600 K": 247, "900 K": 179}, "undoped_conductivity_over_relaxation_time_1e18_per_ohm_m_s": {"300 K": 0.052, "600 K": 1.5, "900 K": 5.6}, "undoped_carriers_of_each_sign_per_cm3": {"300 K": 3.6e+17, "600 K": 1.1e+19, "900 K": 4.2e+19}, "fermi_level_below_the_valence_band_top_eV": {"300 K": [-0.06, 0.0, 0.13, null], "600 K": [-0.05, -0.03, 0.12, null], "900 K": [-0.01, 0.0, 0.1, null]}, "conductivity_mass_in_electron_masses": {"300 K": [0.29, 0.29, 0.27, null], "600 K": [0.28, 0.28, 0.28, null], "900 K": [0.28, 0.28, 0.29, null]}, "seebeck_mass_in_electron_masses": {"300 K": [0.59, 0.58, 0.53, null], "600 K": [0.55, 0.55, 0.54, null], "900 K": [0.55, 0.55, 0.55, null]}, "highest_power_factor_over_relaxation_time_1e10_W_per_m_K2_s": {"300 K": 6.4, "600 K": 17, "900 K": 30}, "doping_at_that_power_factor_per_cm3": {"300 K": 4e+19, "600 K": 1e+20, "900 K": 3e+20}, "seebeck_coefficient_at_that_power_factor_microvolt_per_K": {"300 K": 133, "600 K": 122, "900 K": 110}, "gap_of_these_bands_eV": 0.26}, "structure": {"cell": {"a": 6.279}, "sites": [["Ti", "4a", 0, 0, 0], ["Ru", "4c", 0.25, 0.25, 0.25], ["Ir", "4d", 0.75, 0.75, 0.75], ["In", "4b", 0.5, 0.5, 0.5]], "relaxed_in": "r²SCAN", "starting_structure": "a calculated one from the Alexandria database"}, "ground_state": {"method": "r²SCAN", "program": "dft", "energy_above_hull_meV_per_atom": 0, "magnetic_order": "none"}, "notes_on_the_results": {"notes": ["HSE06's levels were calculated at every k-point. A rough fit to them, from r²SCAN's bands, served only to choose the first of those k-points.", "The bands have a gap of 0.26 eV, against an overlap of 0.14 eV in r²SCAN with spin–orbit coupling.", "Within 0.3 eV of their top, the valence bands have maxima at a point near k = (0.04, 0.01, 0.01) (one valley, shared by 3 bands of one spin). Here k is in the reciprocal axes of the conventional cell. Valleys with a barrier of under 15 meV between them count as one. Where the coupling parts the spins, a valley that is named for a point may lie beside it. Where two bands cross, the interpolation can make the crossing look like a valley.", "The sums count the calculated bands' states within 1.2 eV of the band edges, with BoltzTraP2's limit on the Fermi function's argument (fd._FD_XMAX) set to 60. For the second set, our script finds the mean squared velocity at each energy in bins of 0.005 meV, on up to eight randomly shifted k-meshes.", "BoltzTraP2 interpolated the bands from 264 k-points that symmetry leaves distinct, and misses further points near the edges by about 2 meV. As a check, the sums were repeated with those further points in the interpolation, and on a coarser mesh of the interpolated bands, each time with other random shifts. That changes the given tables of Seebeck coefficients and conductivities by 1% or less, with a coefficient's size taken as at least 86 μV/K and at most 500.", "If the real crystal has a gap, even HSE06 may leave it too narrow or closed, since the structure was relaxed without one, which can move the bonds that set it.", "The undoped crystal's own electrons and holes change the coefficient by 10 μV/K or more up to 10¹⁸ per cm³ at 300 K, up to 10¹⁹ at 600 K and up to 10²⁰ at 900 K, and the second set's often at heavier doping and lower temperature too. Those values hang on the gap, and on giving electrons and holes the same relaxation time.", "A null Seebeck coefficient at one doping is where the Fermi level would lie over 0.5 eV beyond the gap, which wasn't calculated.", "The remaining notes are on the crystal's structure and ground state.", "The ground state's bands, in r²SCAN, touch or overlap only slightly, and that functional can close a real gap."]}, "run_times": {"this_property": ["r²SCAN+SOC single point with band energies, 2 runs (4 atoms, 1,024 k-points): 27 s (bands at 10 k-points) and 36 s (bands at 35 k-points) on 4 vCPUs (Intel Xeon).", "r²SCAN+SOC single point with band energies, 4 runs (4 atoms, 1,024 k-points): from 10 s (bands at 106 k-points) to 20 s (bands at 129 k-points) on 16 vCPUs, summing to 57 s.", "Gaussian-process model of a hybrid's correction to the bands, 4 runs: 2 to 3 s each on 4 vCPUs (AMD EPYC), summing to 9 s.", "HSE06+SOC single point with band energies, 3 runs (4 atoms, 5×5×5 k-mesh, light settings): from 49 s (bands at 18 k-points) to 82 s (bands at 23 k-points) on 16 vCPUs (Intel Xeon), summing to 3.1 min.", "HSE06+SOC single point with band energies, 5 runs (4 atoms, 5×5×5 k-mesh, light settings): from 55 s (bands at 7 k-points) to 6.9 min (bands at 35 k-points) on 16 vCPUs (Intel Xeon), summing to 14 min.", "BoltzTraP2, band interpolation and Boltzmann transport, 3 runs (4 atoms, 14 bands): from 59 s (296 irreducible k-points) to 2.0 min (264 irreducible k-points) on 4 vCPUs (AMD EPYC), summing to 4.0 min.", "BoltzTraP2, band interpolation and search for valleys (4 atoms, 14 bands, 264 irreducible k-points): 62 s on 4 vCPUs (AMD EPYC).", "Together these used 5.3 vCPU-hours."]}}